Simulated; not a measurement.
{"material": "amorphous Sb₁₇Ga₇Se₇₆", "nominal_atomic_percent": {"Ga": 7.0, "Sb": 17.0, "Se": 76.0}, "how_its_cells_were_made": "A learned potential (a NEP) cooled 6 melts of about 100 atoms (starting temperature 1200 K) at 0.7 K/ps, under 0.3 GPa, and another, PET-MAD, annealed them. VASP, in r²SCAN+rVV10 without spin, then relaxed each glass's atoms and volume at 0 K. The melts were cooled under a load, which was chosen to bring six trial glasses near their measured densities. So fast a quench leaves more disorder than a real glass has, and the composition may really crystallise or unmix.", "cell": "Number 5 of 6. One cell's values scatter about the glass's.", "atoms_in_the_cell": {"Ga": 7, "Sb": 17, "Se": 76}, "structure": {"method": "A learned potential's quench, last relaxed in r²SCAN+rVV10 by our DFT code.", "cubic_cell_side_angstrom": 14.41, "positions_angstrom": {"Ga": [[11.64, 13.39, 8.59], [7.99, 6.91, 13.62], [7.89, 13.81, 7.47], [8.77, 12.2, 10.26], [11.58, 13.46, 12.41], [8.25, 10.17, 6.18], [8.98, 11.05, 2.96]], "Sb": [[9.64, 1.02, 3.76], [4.76, 0.27, 12.6], [3.39, 4.53, 2.42], [7.58, 12.69, 14.17], [9.93, 2.45, 7.5], [14.18, 1.22, 14.2], [3.59, 14.26, 1.76], [6.85, 5.85, 2.44], [13.39, 10.69, 0.13], [6.88, 8.44, 10.11], [12.47, 12.74, 3.02], [14.21, 0.94, 10.04], [6.76, 2.25, 1.18], [1.71, 0.12, 5.83], [5.32, 13.1, 5.06], [1.49, 7.53, 6.86], [4.29, 0.02, 8.79]], "Se": [[6.64, 11.72, 7.13], [3.56, 7.12, 13.05], [3.21, 12.58, 6.66], [0.69, 14.13, 12.26], [6.71, 3.58, 7.83], [7.46, 3.9, 11.51], [7.41, 0.69, 13.13], [6.55, 0.76, 6.01], [11.13, 4.61, 11.39], [1.03, 9.26, 13.94], [13.06, 4.25, 6.0], [13.95, 11.98, 5.08], [5.98, 3.62, 3.49], [11.68, 0.56, 14.19], [4.64, 6.12, 6.12], [3.77, 10.62, 1.39], [10.25, 14.33, 6.76], [3.64, 1.82, 0.01], [3.64, 1.03, 4.22], [5.18, 8.85, 12.53], [9.3, 2.51, 1.66], [10.71, 8.58, 0.43], [8.74, 6.66, 6.79], [4.49, 4.25, 7.55], [2.31, 1.54, 7.92], [13.32, 9.71, 5.12], [9.92, 6.36, 0.52], [2.42, 11.53, 3.17], [9.93, 11.45, 5.12], [3.1, 12.75, 10.45], [14.03, 13.34, 8.4], [1.28, 5.34, 8.28], [12.47, 6.46, 6.57], [9.43, 12.93, 1.55], [1.44, 5.49, 10.6], [10.54, 11.35, 8.94], [12.35, 4.56, 13.39], [14.25, 3.35, 12.67], [4.46, 6.89, 2.5], [8.86, 7.52, 11.46], [12.31, 0.84, 3.6], [6.56, 5.04, 14.36], [9.57, 2.86, 11.47], [6.77, 10.95, 10.64], [0.76, 2.87, 3.5], [7.6, 5.03, 9.47], [1.68, 9.44, 10.22], [4.02, 7.99, 7.41], [6.72, 10.24, 3.02], [13.78, 4.45, 2.37], [6.18, 14.09, 2.12], [10.55, 7.01, 5.34], [7.87, 14.36, 9.77], [0.09, 12.77, 1.3], [2.15, 4.34, 4.7], [2.86, 9.75, 4.6], [3.59, 12.04, 14.03], [11.78, 9.65, 11.75], [7.12, 8.64, 4.71], [13.91, 8.78, 3.08], [13.3, 11.69, 12.0], [0.45, 9.48, 8.21], [14.08, 7.36, 13.45], [1.03, 5.86, 1.49], [13.31, 7.98, 11.29], [9.64, 12.02, 12.53], [6.66, 8.83, 14.37], [8.99, 8.7, 8.04], [1.77, 7.99, 3.26], [10.61, 9.29, 2.65], [4.25, 1.91, 10.74], [3.61, 5.34, 11.56], [3.66, 10.55, 9.72], [11.57, 0.57, 10.47], [12.47, 3.07, 7.91], [9.72, 3.27, 5.08]]}}, "density": {"method": "The volume that VASP's r²SCAN+rVV10 gave after the learned potential's quench.", "known_error": "It was about 4% under the measured density in 32 chalcogenide glasses and films.", "g_per_cm3": 4.75}, "thermal_conductivity": {"method": "Calculated by the harmonic theory of Allen and Feldman, in r²SCAN+rVV10 without spin, by our plane-wave PAW DFT code. That relaxed the cell's atoms again at its volume, to 0.003 eV/Å, and found its force constants by perturbation theory, at 420 eV and Γ. They were interpolated to 4×4×4 wavevectors. The long-ranged forces of the Born charges are left out in this cell, where the filled and empty levels at that k-point, which may be a defect's, lie within 0.5 eV, and the levels there are smeared by 0.05 eV. A mode's diffusivity sums its couplings to the others by the heat flux, and we gave that sum's delta function a Gaussian's standard deviation of 0.35 meV, which is four spacings of the lower half of the modes. The modes have Bose–Einstein statistics, and the structure is frozen at every temperature. Anharmonicity, the long free paths of sound waves, any electrons' heat and a film's interfaces are left out.", "known_error": "It usually reads low, and it failed its check on changes. For about 35 chalcogenide glasses and films at room temperature, it gave a median of about 0.75 of the measured value, and 0.6 to 1.15 for eight in ten. Most bulk selenides read about 0.7, as did Ge₂Sb₂Te₅, the best-measured film, while one laboratory's films and two Te-rich glasses mostly read high. It followed the changes among bulk Ge–Ga–Se glasses, but among like tellurides it did worse than assuming none. Other temperatures are unchecked, and many such glasses soften or crystallise below 600 K.", "at_300_k_w_per_m_k": 0.142, "along_x_y_and_z_at_300_k_w_per_m_k": [0.129, 0.141, 0.155], "by_temperature_w_per_m_k": {"100 K": 0.131, "150 K": 0.137, "200 K": 0.14, "250 K": 0.141, "300 K": 0.142, "400 K": 0.142, "500 K": 0.143, "600 K": 0.143}}, "run_times": ["r²SCAN+rVV10 relaxation, perturbation theory and Allen–Feldman sums in our DFT code (100 atoms): 3,648 s on 16 vCPUs (AMD EPYC)."]}